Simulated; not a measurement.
{"formula": "Nb5W4Al", "space_group": "P4/mmm", "property": "electric field gradients and quadrupole couplings", "method": {"name": "r²SCAN", "program": "dft", "known_error": "In our tests on 74 crystals, 83 quadrupole couplings of various elements lay typically 10% from the measured ones, and within 25% four times in five, though small ones can be far off."}, "notes": ["The gradients are for atoms at rest. Vzz is the tensor's principal value of largest size. A coupling is the size of eQVzz/h, for the isotope's tabulated quadrupole moment Q (Stone, IAEA, INDC(NDS)-0833, 2021). A site's number counts its element's sites in the structure's order.", "Spin–orbit coupling is left out, which can move the gradients at and beside W. In our tests it moved some heavy elements' by next to nothing, and Bi's in Bi₂Se₃ by over half.", "We haven't compared a gradient at W1 and W2 with measurement, so the known error doesn't cover it."], "structure": {"cell": {"a": 3.272, "c": 15.728}, "sites": [["Nb", "1a", 0, 0, 0], ["Nb", "2g", 0, 0, 0.2026], ["Nb", "2g", 0, 0, 0.4009], ["W", "2h", 0.5, 0.5, 0.1018], ["W", "2h", 0.5, 0.5, 0.3067], ["Al", "1d", 0.5, 0.5, 0.5]], "relaxed_in": "r²SCAN", "starting_structure": "a guess, made by putting other elements into a known structure and scaling its cell"}, "values": {"sites": {"Nb1": {"Vzz_1e21_V_per_m2": null}, "Nb2": {"Vzz_1e21_V_per_m2": null}, "Nb3": {"Vzz_1e21_V_per_m2": 1.66, "asymmetry": 0.0, "isotope": "93Nb", "quadrupole_coupling_size_MHz": 12.9, "highest_NQR_line_MHz": 2.15}, "W1": {"Vzz_1e21_V_per_m2": -3.7, "asymmetry": 0.0}, "W2": {"Vzz_1e21_V_per_m2": 1.14, "asymmetry": 0.0}, "Al": {"Vzz_1e21_V_per_m2": -0.49, "asymmetry": 0.0, "Vzz_axis": "along c (towards a neighbouring W)", "isotope": "27Al", "quadrupole_coupling_size_MHz": 1.73, "highest_NQR_line_MHz": 0.519}}}, "ground_state": {"method": "r²SCAN", "program": "dft", "energy_above_hull_meV_per_atom": 62, "magnetic_order": "none"}, "notes_on_the_results": {"notes": ["In 10²¹ V/m², Vzz comes out as −0.48 (asymmetry 0.00) at Nb1 and +0.11 (asymmetry 0.00) at Nb2. That isn't given as a value, since it changes much with the k-points.", "By Löwdin's projections, Al's p orbital along the axis of Vzz holds 0.85 electrons, and the two across it 0.80 each on average. These counts move charge from anions to cations, so they compare only between sites with like neighbours, and to about 0.03 electron. In our tests an imbalance of under 0.2 electron followed the gradient poorly.", "At Nb3, W1 and W2, a coarser mesh of k-points may change the gradient by up to a quarter, or by 0.04 × 10²¹ V/m² where it is small."]}, "run_times": {"this_property": ["r²SCAN single point with electric field gradients, 2 runs (10 atoms): 9 s (1,176 k-points) and 12 s (2,352 k-points) on 16 vCPUs (AMD EPYC).", "r²SCAN single point (10 atoms, 512 k-points): 17 s on 4 vCPUs (AMD EPYC).", "Together these used 6.7 vCPU-minutes."]}}